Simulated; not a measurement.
{"property": "segregation of a dopant, solute or vacancy to a planar fault", "host": "Rh", "host_structure": "fcc", "fault": "coherent twin boundary on (1 1 1)", "guest": "Mo on a site of Rh", "series": ["Guests on sites of Rh at the coherent twin boundary on (1 1 1) in fcc Rh"], "definition": "A segregation energy is that of the cell with the guest at a site, less that with it at the reference, 8.8 Å from the fault's middle. A negative one means that the fault binds the guest.", "method": "r²SCAN, with plane waves and PAW, in a fixed periodic cell of 192 sites, in which the faults lie 18 Å apart and the guest 9.3 Å from its images. The learned potential PET-MAD, which knows no charge, relaxed 15 starts, with the guest or its neighbours pushed off each site. r²SCAN relaxed every atom, from each ideal site, keeping each start's symmetry. The plane waves faded out smoothly about a cutoff of 450 eV, with Gaussian smearing of 0.2 eV, and energies are taken to zero width. It was relaxed on 4×4×1 k-points, and its energy is on 7×7×2. The DFT code's search for lower electronic states ran on each final structure, on the coarser mesh, and included magnetic ones. PBEsol and RPBE repeated the main sites as single points on r²SCAN's structures, at 360 and 360 eV. The structures were scaled by 0.995 for PBEsol and 1.014 for RPBE, which brings the pure host to that functional's own volume. There is no spin–orbit coupling, and no vibration or temperature. Neighbours are listed out to 3.28 Å, or to 1.22 times the nearest one's distance if that is more.", "known_errors": "No segregation energy has been checked directly. The changes that they imply in an intrinsic fault's energy missed their check against four measured alloys of Cu and Ag, with 5 to 10% of solute: all fell, as measured, but the median error was 75% (8 mJ/m²), and the three of Cu fell too far. Wider or longer cells, or denser k-meshes, moved the energies of ten substitutional solutes in nonmagnetic elemental metals by 0.005 eV (5%) on average, and at most by 0.02. Larger cells weren't tried in compounds. A search with three times the starts and no symmetry changed one of 13 cases drawn at random, none of them an interstitial, by over 0.01 eV. That was Ni in TiN, by 0.06, which can leave its site in several directions. A metal's expansion is an estimate, corrected by the finer mesh's stress and a guessed stiffness, and can differ by 0.05 Å from its relaxed structure's.", "segregation_energy_on_the_site_nearest_the_fault's_middle_eV": {"r2SCAN": -0.073, "PBEsol": -0.071, "RPBE": -0.065}, "agreement": "The methods agree on the sign. They span 0.008, or 11% of their mean size.", "lowest_site_near_the_fault": {"height_ang": -2.2, "segregation_energy_eV": {"r2SCAN": -0.104, "PBEsol": -0.095, "RPBE": -0.085}}, "sites": [{"height_ang": 0.0, "segregation_energy_eV": {"r2SCAN": -0.073, "PBEsol": -0.071, "RPBE": -0.065}, "r2SCAN": {"without_the_guest": {"stacking": "hexagonal", "neighbours_ang": "6 Rh at 2.688, 6 Rh at 2.693", "bader_charge_e": -0.01}, "neighbours_ang": "6 Rh at 2.662, 6 Rh at 2.680", "move_off_the_site_ang": 0.0, "bader_charge_e": 1.07, "segregation_on_the_coarser_mesh_eV": -0.083}}, {"height_ang": -2.2, "segregation_energy_eV": {"r2SCAN": -0.104, "PBEsol": -0.095, "RPBE": -0.085}, "r2SCAN": {"without_the_guest": {"stacking": "cubic", "neighbours_ang": "3 Rh at 2.682, 6 Rh at 2.688, 3 Rh at 2.693", "bader_charge_e": 0.01}, "neighbours_ang": "9 Rh at 2.665, 3 Rh at 2.691", "move_off_the_site_ang": 0.03, "bader_charge_e": 1.08, "segregation_on_the_coarser_mesh_eV": -0.117}}, {"height_ang": -4.39, "segregation_energy_eV": {"r2SCAN": -0.016}, "r2SCAN": {"without_the_guest": {"stacking": "cubic", "neighbours_ang": "3 Rh at 2.682, 9 Rh at 2.688", "bader_charge_e": 0.0}, "neighbours_ang": "9 Rh at 2.667, 3 Rh at 2.674", "move_off_the_site_ang": 0.0, "bader_charge_e": 1.08, "segregation_on_the_coarser_mesh_eV": -0.021}}, {"height_ang": -6.58, "segregation_energy_eV": {"r2SCAN": 0.014}, "r2SCAN": {"without_the_guest": {"stacking": "cubic", "neighbours_ang": "12 Rh at 2.688", "bader_charge_e": 0.0}, "neighbours_ang": "9 Rh at 2.668, 3 Rh at 2.676", "move_off_the_site_ang": 0.0, "bader_charge_e": 1.08, "segregation_on_the_coarser_mesh_eV": 0.008}}, {"height_ang": -8.78, "role": "the reference", "stands_at_eV": 0.0, "r2SCAN": {"without_the_guest": {"stacking": "cubic", "neighbours_ang": "12 Rh at 2.688", "bader_charge_e": 0.0}, "neighbours_ang": "6 Rh at 2.668, 6 Rh at 2.673", "move_off_the_site_ang": 0.0, "bader_charge_e": 1.08}}], "change_in_the_fault's_energy_for_each_percent_of_those_sites_mJ_per_m2": {"about": "It's an estimate for dilute guests spread at random, with no segregation. One part sums the energies on the 5 atomic planes of Rh nearest the fault, and is uncertain by about 1.8, from the reference alone. The other is from the fault's own stress, as each per cent changes the lattice by +0.036%, taken as alike along all axes.", "r2SCAN": -8.3, "its_parts": {"from_the_sites": -8.0, "from_the_lattice": -0.3}}, "relaxation_volume_at_the_reference_from_the_cell's_pressure_r2SCAN_ang3": 1.5, "clean_fault_r2SCAN": {"energy_mJ_per_m2": 118, "expansion_along_the_normal_ang": 0.0, "volume_for_each_site_ang3": 13.73}, "perfect_crystal_r2SCAN": {"space_group": "Fm-3m (225)", "unstrained_cell_to_which_the_indices_refer": {"a_ang": 3.801, "b_ang": 3.801, "c_ang": 3.801, "alpha": 90.0, "beta": 90.0, "gamma": 90.0}, "bulk_modulus_at_fixed_shape_and_sites_GPa": 281}, "structures_r2SCAN": {"about": "The atoms are those nearest the guest, in Å from it, with z along the fault's normal.", "cell_ang": [[8.063, -4.655, 0.0], [0.0, 9.311, 0.0], [0.0, 0.0, 35.118]], "at_a_height_of_0.0_ang": ["Mo 0.000 0.000 0.000", "Rh -1.332 0.769 -2.173", "Rh -1.332 0.769 2.173", "Rh 0.000 -1.538 -2.173", "Rh 0.000 -1.538 2.173", "Rh 1.332 0.769 -2.173", "Rh 1.332 0.769 2.173", "Rh 1.337 2.322 0.000", "Rh 2.680 -0.003 0.000", "Rh -1.342 -2.319 0.000", "Rh 1.342 -2.319 0.000", "Rh -2.680 -0.003 0.000", "Rh -1.337 2.322 0.000", "Rh -2.693 -1.555 -2.202", "Rh -2.693 -1.555 2.202", "Rh 2.693 -1.555 -2.202", "Rh 2.693 -1.555 2.202", "Rh 0.000 3.110 -2.202", "Rh 0.000 3.110 2.202", "Rh -1.342 -0.775 -4.381", "Rh -1.342 -0.775 4.381", "Rh 0.000 1.550 -4.381", "Rh 0.000 1.550 4.381", "Rh 1.342 -0.775 -4.381", "Rh 1.342 -0.775 4.381", "Rh 4.030 2.327 0.000", "Rh 0.000 -4.653 0.000", "Rh -4.030 2.327 0.000", "Rh 4.029 0.777 -2.202", "Rh 4.029 0.777 2.202"], "at_the_reference": ["Mo 0.000 0.000 0.000", "Rh 1.334 2.310 0.000", "Rh 2.668 0.000 0.000", "Rh -1.334 -2.310 0.000", "Rh 1.334 -2.310 0.000", "Rh -2.668 0.000 0.000", "Rh -1.334 2.310 0.000", "Rh 1.335 0.771 -2.184", "Rh -1.335 -0.771 2.184", "Rh 1.335 -0.771 2.184", "Rh 0.000 -1.542 -2.184", "Rh 0.000 1.542 2.184", "Rh -1.335 0.771 -2.184", "Rh 2.692 1.554 2.197", "Rh -2.692 -1.554 -2.197", "Rh 0.000 -3.108 2.197", "Rh 2.692 -1.554 -2.197", "Rh -2.692 1.554 2.197", "Rh 0.000 3.108 -2.197", "Rh 4.032 2.328 0.000", "Rh 0.000 4.655 0.000", "Rh 4.032 -2.328 0.000", "Rh 1.342 0.775 4.391", "Rh -4.031 -0.778 2.195", "Rh 2.689 3.102 -2.195", "Rh -2.689 -3.102 2.195", "Rh 4.031 0.778 -2.195", "Rh -1.342 -0.775 -4.391", "Rh -1.342 -3.880 -2.195", "Rh 0.000 -1.550 4.391"]}, "run_times": ["r²SCAN relaxation of the perfect crystal, in the DFT code (1 atoms): 13 s on 8 vCPUs (AMD EPYC).", "r²SCAN relaxation of a fault, with single points of it and of the perfect crystal, in the DFT code (16 atoms): 461 s on 16 vCPUs (AMD EPYC).", "a search of a guest's sites and forms on the learned potential PET-MAD (192 atoms): 62 s on 16 vCPUs (Intel Xeon).", "r²SCAN runs of the wide cell without a guest, in the DFT code, 2 runs (192 atoms): 261 to 958 s each on 16 vCPUs (AMD EPYC, Intel Xeon).", "r²SCAN relaxation and single point of a guest at one site, in the DFT code, 5 runs (192 atoms): 1,633 to 5,178 s each on 32 vCPUs (AMD EPYC, AMD EPYC 9755, Intel Xeon).", "PBEsol search for the perfect crystal's volume, in the DFT code (1 atoms): 7 s on 8 vCPUs (AMD EPYC).", "PBEsol single points on r²SCAN's structures, in the DFT code, 3 runs (192 atoms): 764 to 2,642 s each on 16 vCPUs (Intel Xeon, Intel Xeon 6975P-C).", "RPBE search for the perfect crystal's volume, in the DFT code (1 atoms): 8 s on 8 vCPUs (AMD EPYC).", "RPBE single points on r²SCAN's structures, in the DFT code, 3 runs (192 atoms): 837 to 1,567 s each on 16 vCPUs (AMD EPYC, Intel Xeon)."]}